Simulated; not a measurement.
{"formula": "Cu5Sn4", "space_group": "C2", "property": "relaxed structure and formation energy", "method": {"name": "r²SCAN", "program": "dft", "known_error": "On alloys and other crystals with few anions or none in our tests, it missed measured formation enthalpies by 0.05 eV per atom and volumes by 1.5% on average. Its competing phases and elements may have used any of our builds. Put on one zero, their energies agreed within 0.13 meV per atom in nine of ten, but about one magnetic run in fifty ended in another state."}, "notes": ["A learned potential took the relaxation's first steps, and DFT finished it. No distortion of lower symmetry was looked for, except any that an order of spins or orbitals brings, so the crystal may be unstable against one.", "The values with spin–orbit coupling rest on a further run, with no atom moved. All the others leave it out.", "The hull is built from a list of measured and predicted phases of these elements, in the same method. Most of those were relaxed by a learned potential and then loosely by DFT, which in a few left the potential's cell as it was.", "In our tests the cohesive energies of 22 transition metals missed by 0.4 eV per atom on average, and a compound carries its elements' errors in proportion.", "The states at the Fermi level are averaged over about 0.1 eV.", "A label such as Cu1 counts that element's sites, in the structure's order.", "The formation energy is relative to fcc Cu and grey Sn.", "r²SCAN puts grey tin, the reference for Sn, about 0.1 eV per atom too far below white tin, the metal (against the real difference in Mehl et al., arXiv:2010.07168). So a metal's formation energy can be about 0.1 eV too high for each Sn atom, as our fit to measured intermetallics also finds, with a wide scatter. That changes its energy above the hull only where elemental Sn is a competing phase."], "structure": {"cell": {"a": 12.688, "b": 7.319, "c": 10.162, "beta": 90.55}, "sites": [["Cu", "2a", 0, 0, 0], ["Cu", "4c", 0.0071, 0.3189, 0.8745], ["Cu", "4c", 0.0077, 0.3351, 0.6235], ["Cu", "4c", 0.1606, 0.861, 0.8746], ["Cu", "4c", 0.166, 0.8403, 0.1258], ["Cu", "4c", 0.1678, 0.8549, 0.6236], ["Cu", "4c", 0.1701, 0.1771, 0.7486], ["Cu", "4c", 0.1737, 0.8336, 0.3767], ["Sn", "2a", 0, 0.6439, 0], ["Sn", "2b", 0, 0.6706, 0.5], ["Sn", "4c", 0.0092, 0.9921, 0.2686], ["Sn", "4c", 0.1512, 0.4986, 0.2491], ["Sn", "4c", 0.1643, 0.5339, 0.7513], ["Sn", "4c", 0.1684, 0.1766, 0.4802], ["Sn", "4c", 0.1787, 0.1854, 0.0184]], "relaxed_in": "r²SCAN", "before_relaxation": {"source": "a calculated one from the Materials Project", "space_group": "C2", "cell": {"a": 12.706, "b": 7.318, "c": 10.132, "beta": 90.66}, "sites": [["Cu", "2a", 0, 0, 0], ["Cu", "4c", 0.0072, 0.3188, 0.8737], ["Cu", "4c", 0.0077, 0.3359, 0.6229], ["Cu", "4c", 0.1605, 0.8616, 0.8736], ["Cu", "4c", 0.1657, 0.8394, 0.1258], ["Cu", "4c", 0.168, 0.8552, 0.6228], ["Cu", "4c", 0.1702, 0.1768, 0.7493], ["Cu", "4c", 0.1741, 0.8331, 0.3769], ["Sn", "2a", 0, 0.6437, 0], ["Sn", "2b", 0, 0.6707, 0.5], ["Sn", "4c", 0.0091, 0.9915, 0.2692], ["Sn", "4c", 0.151, 0.4984, 0.2489], ["Sn", "4c", 0.1643, 0.5336, 0.7516], ["Sn", "4c", 0.1684, 0.1765, 0.4801], ["Sn", "4c", 0.1787, 0.1851, 0.0193]]}}, "values": {"formation_energy_eV_per_atom": 0.027, "energy_above_hull_meV_per_atom": 27, "cohesive_energy_eV_per_atom": 3.59, "band_gap_eV": 0.0, "states_at_fermi_level_per_eV_per_atom": 0.32, "unenhanced_sommerfeld_coefficient_mJ_per_K2_per_mol_of_atoms": 0.75, "density_g_per_cm3": 8.37, "volume_Å3_per_atom": 17.47, "magnetic_order": "none", "formation_energy_with_spin_orbit_eV_per_atom": 0.03, "band_gap_with_spin_orbit_eV": 0.0, "states_at_fermi_level_with_spin_orbit_per_eV_per_atom": 0.32, "dimensions_of_bonding": 3, "is_polar": true, "nearest_neighbours_Å": {"Cu–Cu": 2.51, "Cu–Sn": 2.61}, "neighbours": {"Cu1 and Cu7": "5 Sn at 2.61 to 2.74 Å and 6 Cu at 2.62 to 2.72 Å", "Cu2 and Cu4": "4 Cu at 2.55 to 2.66 Å and 6 Sn at 2.64 to 2.89 Å", "Cu3, Cu6 and Cu8": "3 Cu at 2.51 to 2.68 Å and 6 Sn at 2.62 to 2.85 Å", "Cu5": "4 Cu at 2.55 to 2.72 Å and 6 Sn at 2.71 to 2.85 Å", "Sn1, Sn4 and Sn5": "7 Cu at 2.61 to 2.89 Å and 4 Sn at 3.25 to 3.44 Å", "Sn2": "6 Cu (2 at 2.76 and 4 at 2.81 Å) and 6 Sn (2 at 3.33, 2 at 3.43 and 2 at 3.44 Å)", "Sn3 and Sn7": "8 Cu at 2.62 to 2.81 Å and 2 Sn at 3.23 to 3.33 Å", "Sn6": "7 Cu at 2.68 to 2.77 Å and 3 Sn (1 at 3.23, 1 at 3.33 and 1 at 3.35 Å)"}, "lowest_mixture_of_other_formulas": [{"formula": "Cu", "share_of_atoms": 0.556}, {"formula": "Sn", "share_of_atoms": 0.444}], "energy_above_that_mixture_meV_per_atom": 27}, "notes_on_the_results": {"notes": ["Another structure of this formula, one from the Materials Project in space group P2_1/c, lies 4 meV per atom below the crystal, which counts as a tie, and has nearly the same volume.", "The relaxed crystal is itself among the listed phases, one from the Materials Project, and the Materials Project or the COD lists a sample in its space group.", "No lower state came from starting with parallel spins."]}, "run_times": {"relaxation_and_ground_state": ["r²SCAN single point, 2 runs (27 atoms): 48 s (24 k-points, spin-polarised) and 69 s (75 k-points, light settings) on 4 vCPUs (Intel Xeon).", "r²SCAN single point, 2 runs (27 atoms, 75 k-points, spin-polarised, light settings): 36 to 44 s each on 16 vCPUs (AMD EPYC).", "r²SCAN single point (27 atoms, 200 k-points): 5 s on one H100 GPU.", "r²SCAN relaxation (27 atoms, 75 k-points, 4 steps): 5 s on one H100 GPU.", "r²SCAN relaxation (27 atoms, 200 k-points, 4 steps): 98 s on 16 vCPUs (AMD EPYC).", "r²SCAN single point with band energies (27 atoms, 96 k-points, bands at 154 k-points): 5 s on one H100 GPU.", "r²SCAN single point with density of states (27 atoms, 48 k-points, 384-point k-mesh for the density of states): 2.9 min on 16 vCPUs (Intel Xeon).", "r²SCAN+SOC single point with density of states (27 atoms, 48 k-points, 384-point k-mesh for the density of states): 10 min on 16 vCPUs (Intel Xeon).", "Together these used 4.4 vCPU-hours and 15 s of an H100."]}}